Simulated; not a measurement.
{"formula": "SrGaSn", "space_group": "P3m1", "property": "Bader charges", "method": {"name": "r²SCAN, with Bader's analysis of the density", "program": "our DFT code", "known_error": "In our tests on over 100 crystals, our DFT code's and VASP's mean charges of an element differed by 0.01 e in the median, and by about 0.3 e at most, in perchlorates, where our DFT code's match a calculation with all the electrons."}, "notes": ["A Bader charge is not an oxidation state: in a salt it's usually smaller, and in an alloy it also counts how the atoms share the space.", "Our own script averages the atoms' charges, and gives any maximum of the density on a bond between two like atoms of a non-metal or metalloid to those atoms.", "Electrons between the atoms, as in an electride, count as an atom's unless the density has a maximum there.", "The values leave out spin–orbit coupling."], "structure": {"cell": {"a": 4.508, "c": 4.915}, "sites": [["Sr", "1a", 0, 0, 0], ["Ga", "1b", "1/3", "2/3", 0.4075], ["Sn", "1c", "2/3", "1/3", 0.5438]], "relaxed_in": "r²SCAN", "starting_structure": "a calculated one from the Alexandria database"}, "values": {"mean_charges_e": {"Sr": 1.37, "Ga": -0.57, "Sn": -0.8}, "mean_basin_volumes_Å3": {"Sr": 21.2, "Ga": 28.0, "Sn": 37.3}}, "ground_state": {"method": "r²SCAN", "program": "our DFT code", "energy_above_hull_meV_per_atom": 32, "magnetic_order": "none"}, "notes_on_the_results": {"notes": ["The remaining notes are on the crystal's structure and ground state.", "The crystal lies 32 meV per atom above another structure of this formula, a measured one (COD 1539879) in space group P6_3/mmc."]}, "run_times": {"this_property": ["Our DFT code, r²SCAN single point with Bader charges (3 atoms, 3,150 k-points): 24 s on 4 vCPUs (AMD EPYC)."]}}